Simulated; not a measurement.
{"material": "YSi on AlGaAs₂(110)", "family": "semiconductors under one contact", "design": {"semiconductor": "AlGaAs2", "face": "(110)", "contact": "YSi"}, "name": "YSi on AlGaAs₂(110)", "semiconductor": "AlGaAs2", "semiconductor_face": "(110)", "contact": "YSi", "contact_structure": "CrB type", "contact_space_group": "Cmcm", "spin": "none, so any magnetic order is left out", "terminating_element": null, "segregated_element": null, "method": "Periodic cells of alternating semiconductor and contact, each with two interfaces and its own orientation of the contact, which takes the strain. The learned potential PET-MAD chose each cell's endings and arrangement. Our DFT code then relaxed all but the semiconductor's middle in r²SCAN (PAW, 480 eV). A barrier joins r²SCAN's Fermi level to the bulk's HSE06 band edges through the electrostatic potential in that middle, with spin–orbit coupling in the valence edge. It and the interface energy are means of the cell's two interfaces. The interface energy is against the bulk semiconductor and the strained contact, whose strain energy is the learned potential's, at the chemical potentials given, which are in the middle of any range that is left free, and against the pure element for any added atoms. That with no reservoir has each cell at the potentials that favour it least, of those that the two crystals allow with the difference between the two mixed elements held as given. A relaxation has settled once its forces are under 0.12 eV/Å and the next step promises under 0.03 eV, or once they are under 0.35 eV/Å and two steps have gained under 0.03 eV.", "check_against_measurements": {"summary": "The calculated electron barriers were compared with 84 published values, for cleanly laid metals and a few silicides on 16 semiconductors, and their difference between two semiconductors under one contact was 0.42 eV off (root mean square), or 0.38 eV without two partly finished cases. Diamond, SiC, GaN and ZnO were then set aside, as their barriers had been 0.6 to 1.2 eV off in separate checks of changing the contact, and on the other eleven it was 0.30 eV off, against 0.58 eV for predicting none, with barriers that were 0.16 eV too low on average, and nearly 0.4 eV on ZnS, ZnTe and CdTe. The difference between two contacts on one III–V crystal was worse than predicting none, and so was that between two nitrides or other such compounds on Si or Ge. On Ge, counting a later comparison, six of the seven contacts that were calculated under 0.35 eV measure 0.49 to 0.60. The ordered alloys, InAs, GaSb, AlSb, AlP, BP, BAs, BeTe, CdSe, the polar faces of CdS, compound contacts on any of these but Si and Ge, hole barriers, interface energies and the effect of changing the face are unchecked.", "properties": {"electron barrier": {"bar": "missed, with an error in a change of 0.42 eV, against a bar of 0.40 and 1.50 for predicting no change, once two partly finished cases are counted", "least_change_taken_as_resolved": "0.45 eV"}}, "failed": {"a barrier's change between two contacts on one III–V crystal": "an error in a change of 0.22 eV, against a bar of 0.40 and 0.17 for predicting no change", "a barrier's change between two nitrides or other such compounds on Si or Ge": "an error in a change of 0.36 eV, against a bar of 0.40 and 0.26 for predicting no change"}}, "notes": ["arsenic's chemical potential is against its layers as r²SCAN relaxed them, which lie much further apart than in grey arsenic", "every interface is clean and at 0 K; the search lets the outer 3 to 4 Å of each crystal mix, which for a reactive metal can take up most or all of the contact, as that may be only 11 Å thick", "the search is short and can miss the lowest arrangement, and the barriers have no image lowering or band bending", "the k-mesh is shifted to leave out the zone's centre, so states at a band's very edge aren't sampled; a negative barrier means that the Fermi level lies in the band, and its size is rough", "VASP supplied the band edges' small steps from the k-mesh to the true extrema, and the spin–orbit shift", "the two mixed elements' chemical potentials differ as the energies of formation of AlAs and GaAs do, or as nearly as the contact allows", "AlGaAs₂ is an ordered crystal, which stands for the alloy with equal parts", "a parent compound's calculated gap is 0.2 to 0.4 eV too narrow, so this crystal's is probably narrower than the real alloy's"], "caution": "Some of these results are doubtful; see the notes after them.", "electron_barrier_eV": 0.86, "hole_barrier_eV": 0.88, "hse06_band_gap_eV": 1.74, "interface_energy_J_per_m2": -0.47, "interface_energy_with_no_reservoir_J_per_m2": 0.34, "values_are": "means over the cells", "cells_without_a_result": 0, "barrier_standard_error_eV": 0.25, "barrier_standard_error_is": "from the difference between a cell's two interfaces", "chemical_potentials_against_the_elements_eV": {"Al": -0.79, "Ga": -0.45, "As": -0.45, "Y": -0.92, "Si": -0.92}, "cells": [{"contact_face": "(110)", "contact_strains_percent": [4.6, -0.6], "area_angstrom2": 45.5, "formula": "Al12As28Ga14Si12Y16", "electron_barrier_eV": 0.86, "hole_barrier_eV": 0.88, "interface_energy_J_per_m2": -0.47, "rough_electron_barriers_at_the_semiconductors_upper_and_lower_faces_from_the_field_in_its_middle_eV": [0.61, 1.1], "k_mesh": [4, 4, 1], "largest_force_eV_per_angstrom": 0.045, "relaxation_settled": true, "thickest_mixed_layer_angstrom": 0.0, "contact_atoms": 28, "contact_atoms_over_3.6_angstrom_from_the_semiconductors": 20, "structure_from_the_learned_potential": {"lattice_angstrom": [[4.015, 5.667, 0.0], [-4.015, 5.667, 0.0], [-2.015, -2.631, 41.127]], "species": ["Si", "Si", "Si", "Si", "Y", "Y", "Y", "Y", "As", "As", "As", "As", "Ga", "Ga", "Al", "Al", "As", "As", "Ga", "As", "Ga", "As", "Al", "Al", "As", "As", "Ga", "As", "Ga", "As", "Al", "Al", "As", "As", "Ga", "As", "Ga", "As", "Al", "Al", "As", "As", "Ga", "As", "Ga", "As", "As", "As", "Al", "Al", "Ga", "Ga", "As", "As", "Al", "Al", "As", "As", "As", "As", "Ga", "Ga", "Y", "Y", "Y", "Y", "Si", "Si", "Si", "Si", "Y", "Y", "Y", "Y", "Si", "Si", "Si", "Si", "Y", "Y", "Y", "Y"], "cartesian_positions_angstrom": [[-0.004, 2.986, -15.558], [-0.004, 8.653, -15.558], [2.005, 7.252, -14.855], [-2.01, 7.252, -14.855], [2.006, 4.468, -13.944], [-2.009, 4.468, -13.944], [-0.008, 7.343, -12.497], [-0.008, 1.676, -12.497], [-0.002, 4.479, -12.044], [-0.002, 10.146, -12.044], [2.01, 7.14, -10.163], [-2.005, 7.14, -10.163], [0.005, 11.285, -9.9], [0.005, 5.619, -9.9], [2.009, 8.45, -8.088], [-2.006, 8.45, -8.088], [0.001, 4.188, -7.971], [0.001, 9.855, -7.971], [4.015, 5.667, -6.022], [-2.007, 7.089, -6.022], [0.0, 5.667, -6.022], [2.007, 7.089, -6.022], [2.007, 2.833, -4.015], [2.007, 8.5, -4.015], [0.0, 9.911, -4.015], [0.0, 4.245, -4.015], [4.015, 5.667, -2.007], [-2.007, 7.089, -2.007], [0.0, 5.667, -2.007], [2.007, 7.089, -2.007], [-2.007, 8.5, 0.0], [2.007, 8.5, 0.0], [0.0, 9.911, 0.0], [0.0, 4.245, 0.0], [4.015, 5.667, 2.007], [-2.007, 7.089, 2.007], [0.0, 5.667, 2.007], [2.007, 7.089, 2.007], [-2.007, 8.5, 4.015], [2.007, 8.5, 4.015], [0.0, 9.911, 4.015], [0.0, 4.245, 4.015], [4.015, 5.667, 6.022], [-2.007, 7.089, 6.022], [0.0, 5.667, 6.022], [2.007, 7.089, 6.022], [-0.003, 9.904, 8.045], [-0.003, 4.237, 8.045], [-2.01, 8.497, 8.016], [2.004, 8.497, 8.016], [-0.004, 5.674, 10.039], [-0.004, 11.34, 10.039], [-2.011, 7.086, 10.032], [2.004, 7.086, 10.032], [-2.014, 8.505, 12.013], [2.0, 8.505, 12.013], [-0.006, 9.922, 12.095], [-0.006, 4.255, 12.095], [-2.018, 7.103, 14.031], [1.996, 7.103, 14.031], [-0.008, 5.494, 14.271], [-0.008, 11.16, 14.271], [-0.014, 8.521, 15.617], [-0.014, 2.854, 15.617], [-2.019, 5.744, 16.67], [1.996, 5.744, 16.67], [1.994, 8.646, 17.783], [-2.02, 8.646, 17.783], [-0.011, 7.161, 18.32], [-0.011, 1.494, 18.32], [-0.012, 4.388, 19.468], [-0.012, 10.055, 19.468], [1.997, 7.292, 20.554], [-2.018, 7.292, 20.554], [1.996, 4.504, 21.673], [-2.019, 4.504, 21.673], [-0.01, 8.71, 22.253], [-0.01, 3.044, 22.253], [-0.011, 5.922, 23.37], [-0.011, 0.255, 23.37], [-2.018, 3.174, 24.454], [1.997, 3.174, 24.454]]}, "structure_relaxed_in_r2scan": {"lattice_angstrom": [[4.015, 5.667, 0.0], [-4.015, 5.667, 0.0], [-2.019, -2.583, 41.098]], "species": ["Si", "Si", "Si", "Si", "Y", "Y", "Y", "Y", "As", "As", "As", "As", "Ga", "Ga", "Al", "Al", "As", "As", "Ga", "As", "Ga", "As", "Al", "Al", "As", "As", "Ga", "As", "Ga", "As", "Al", "Al", "As", "As", "Ga", "As", "Ga", "As", "Al", "Al", "As", "As", "Ga", "As", "Ga", "As", "As", "As", "Al", "Al", "Ga", "Ga", "As", "As", "Al", "Al", "As", "As", "As", "As", "Ga", "Ga", "Y", "Y", "Y", "Y", "Si", "Si", "Si", "Si", "Y", "Y", "Y", "Y", "Si", "Si", "Si", "Si", "Y", "Y", "Y", "Y"], "cartesian_positions_angstrom": [[-0.001, 2.994, -15.538], [-0.001, 8.661, -15.538], [2.007, 7.259, -14.865], [-2.008, 7.259, -14.865], [2.007, 4.477, -13.954], [-2.008, 4.477, -13.954], [-0.0, 7.37, -12.522], [-0.0, 1.703, -12.522], [0.0, 4.488, -12.02], [0.0, 10.155, -12.02], [2.007, 7.133, -10.151], [-2.008, 7.133, -10.151], [-0.001, 11.304, -9.882], [-0.001, 5.637, -9.882], [2.007, 8.455, -8.092], [-2.007, 8.455, -8.092], [-0.0, 4.193, -7.961], [-0.0, 9.86, -7.961], [4.015, 5.667, -6.022], [-2.007, 7.089, -6.022], [0.0, 5.667, -6.022], [2.007, 7.089, -6.022], [2.007, 2.833, -4.015], [2.007, 8.5, -4.015], [0.0, 9.911, -4.015], [0.0, 4.245, -4.015], [4.015, 5.667, -2.007], [-2.007, 7.089, -2.007], [0.0, 5.667, -2.007], [2.007, 7.089, -2.007], [-2.007, 8.5, 0.0], [2.007, 8.5, 0.0], [0.0, 9.911, 0.0], [0.0, 4.245, 0.0], [4.015, 5.667, 2.007], [-2.007, 7.089, 2.007], [0.0, 5.667, 2.007], [2.007, 7.089, 2.007], [-2.007, 8.5, 4.015], [2.007, 8.5, 4.015], [0.0, 9.911, 4.015], [0.0, 4.245, 4.015], [4.015, 5.667, 6.022], [-2.007, 7.089, 6.022], [0.0, 5.667, 6.022], [2.007, 7.089, 6.022], [-0.003, 9.912, 8.037], [-0.003, 4.245, 8.038], [-2.01, 8.495, 8.027], [2.004, 8.495, 8.027], [-0.005, 5.664, 10.043], [-0.005, 11.331, 10.043], [-2.013, 7.08, 10.032], [2.002, 7.08, 10.032], [-2.015, 8.505, 12.025], [1.999, 8.505, 12.025], [-0.008, 9.918, 12.07], [-0.008, 4.252, 12.07], [-2.018, 7.096, 14.028], [1.997, 7.096, 14.028], [-0.011, 5.476, 14.253], [-0.011, 11.143, 14.253], [-0.011, 8.523, 15.61], [-0.011, 2.856, 15.61], [-2.019, 5.758, 16.674], [1.996, 5.758, 16.674], [1.997, 8.618, 17.756], [-2.018, 8.618, 17.756], [-0.012, 7.158, 18.31], [-0.012, 1.491, 18.31], [-0.011, 4.378, 19.444], [-0.011, 10.045, 19.444], [1.995, 7.317, 20.544], [-2.02, 7.317, 20.544], [1.996, 4.521, 21.658], [-2.019, 4.521, 21.658], [-0.013, 8.715, 22.242], [-0.013, 3.049, 22.242], [-0.012, 5.925, 23.362], [-0.012, 0.258, 23.362], [-2.02, 3.21, 24.446], [1.995, 3.21, 24.446]]}}], "notes_on_the_results": {"notes": ["in cell 1 the two interfaces together are rich in the semiconductor's anions, as the search could choose among a face's endings and add atoms; a real contact with fewer to draw on could have another barrier", "a negative interface energy may mean that the two crystals gain by reacting, or may come from where a free chemical potential was put in its range. The barrier is that of the arrangements found, and another search could give a different one", "the search could add or remove atoms at the chemical potentials given, as if from a reservoir, and the interface energy includes what that gained; had the two crystals been their only source, with pure elements left over or the alloy's proportions shifted, the same cells would give 0.34 J/m², or less if those elements reacted in turn"]}, "run_times": ["structure search with the learned potential PET-MAD, 6 runs (82 to 169 atoms): 364 to 638 s each on 16 vCPUs (AMD EPYC, Intel Xeon).", "r²SCAN relaxation in our DFT code (82 atoms): 57 s on 16 vCPUs (Intel Xeon).", "r²SCAN single point in our DFT code (82 atoms): 208 s on 16 vCPUs (AMD EPYC)."]}